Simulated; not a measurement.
{"formula": "La4Sb2TeS", "space_group": "Imma", "property": "plasma frequency and Fermi velocity", "method": {"name": "r²SCAN+rVV10", "program": "The DFT code and BoltzTraP2 26.3.1", "known_error": "In our tests on 28 metals, its plasma frequencies missed the measured ones by 13% in the median and were mostly too high, most of all in the magnets Fe and FeSn, at 1.7 and 2.6 times the measured."}, "notes": ["The sums over the Fermi surface are at 300 K, without spin–orbit coupling. The plasma frequency is Drude's, unscreened. All electrons are taken to have one mean free path λ, which isn't calculated. Correlations that make electrons heavier are left out."], "caution": "Some of these results are doubtful; see the notes after them.", "values": {"plasma_frequency_eV": 3.26, "rms_fermi_velocity_1e5_m_per_s": 5.72, "resistivity_times_mean_free_path_1e-16_ohm_m2": 27.4, "lowest_plasma_frequency_eV": 3.15, "highest_plasma_frequency_eV": 3.38, "resistivity_times_mean_free_path_along_best_axis_1e-16_ohm_m2": 25.6, "resistivity_times_mean_free_path_along_worst_axis_1e-16_ohm_m2": 29.6}, "structure": {"cell": {"a": 8.98, "b": 9.006, "c": 12.722}, "sites": [["La", "8h", 0, 0.0041, 0.2571], ["La", "8i", 0.2379, 0.25, 0.4978], ["Sb", "4a", 0, 0, 0], ["Sb", "4c", 0.25, 0.25, 0.25], ["Te", "4d", 0.25, 0.25, 0.75], ["S", "4b", 0, 0, 0.5]], "relaxed_in": "r²SCAN+rVV10", "starting_structure": "a calculated one from the Alexandria database"}, "ground_state": {"method": "r²SCAN+rVV10", "program": "dft", "energy_above_hull_meV_per_atom": 61, "magnetic_order": "none"}, "notes_on_the_results": {"notes": ["The plasma frequency is 3.38 eV along a, 3.27 along c and 3.15 along b, with a root mean square of 3.26. On their own k-mesh, these sums have 0.40 states per eV and atom at the Fermi level.", "The resistivity times λ is 25.6 × 10⁻¹⁶ Ω m² along a, 27.4 along c and 29.6 along b, with a harmonic mean of 27.4.", "A check of the slopes at some points suggests that the interpolation makes the plasma frequency about 3% too low."]}, "run_times": {"this_property": ["r²SCAN+rVV10 single point with band energies, 24 runs (16 atoms, 108 k-points): from 19 s (bands at 33 k-points) to 6.5 min (bands at 1,183 k-points) on 16 vCPUs, summing to 60 min.", "BoltzTraP2, band interpolation and Boltzmann transport, 5 runs (16 atoms, 6 bands): from 2 s (33 irreducible k-points) to 9 s (1,331 irreducible k-points) on 4 vCPUs (Intel Xeon), summing to 20 s.", "BoltzTraP2, band interpolation and Boltzmann transport, 2 runs (16 atoms, 6 bands): 41 s (3,736 irreducible k-points) and 6.5 min (10,648 irreducible k-points) on 32 vCPUs.", "Together these used 20 vCPU-hours."]}}